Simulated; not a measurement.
{"formula": "MnCN2", "space_group": "R-3m", "property": "dielectric response", "method": {"name": "r²SCAN finite displacements for the vibrations and the Born charges, by forces and Berry phases, and HSE06 perturbation theory for the electronic permittivity, at 0 K, in its magnetic order", "program": "dft", "known_error": "In our tests of this method on magnetic insulators in which HSE06 gave a value, most of them with a U, the electronic permittivity was typically 5% from the measured one (12 crystals, whose mean errors reached 10%), and the static one typically 7% (15, many measured at room temperature, whose mean errors reached 21%)."}, "notes": ["Perturbation theory here doesn't take r²SCAN with spin, so the electronic permittivity is HSE06's, on the same structure.", "The indices and the reflectance, at normal incidence, hold well below the gap and above the vibrations, and the polarisability is by Clausius and Mossotti's relation. A single permittivity is a mean over directions, and the single index and the reflectance follow from the mean electronic permittivity. The principal indices are listed lowest first, and the birefringence is their spread.", "Tensors have x along a and y in the plane of a and b, and a Born tensor is that of the atom at its site's listed position, with a row for each direction of the field.", "The listed frequencies are harmonic, at Γ and transverse, with each degenerate set given once. Stability away from Γ wasn't calculated.", "The remaining notes are on the crystal's structure and ground state.", "A real form can lie above another if it is made at high pressure or temperature. DFT can also misrank two forms, as r²SCAN puts rutile above anatase, and hcp Co above bcc.", "r²SCAN can choose the wrong magnetic order, or give one to a crystal that really has none."], "caution": "The crystal's structure or ground state is in some doubt; see the notes after the results.", "values": {"static_permittivity": 11.4, "electronic_permittivity": 4.39, "ionic_permittivity": 7.05, "refractive_index": 2.1, "principal_refractive_indices": [1.819, 1.819, 2.559], "birefringence": 0.74, "reflectance_below_the_gap": 0.125, "electronic_polarisability_Å3_per_formula_unit": 5.77, "static_permittivity_tensor": [[9.4, 0, 0], [0, 9.4, 0], [0, 0, 15.5]], "electronic_permittivity_tensor": [[3.31, 0, 0], [0, 3.31, 0], [0, 0, 6.55]], "born_charges_e": [{"site": "Mn", "mean": 2.65, "tensor": [[2.42, 0, 0], [0, 2.42, 0], [0, 0, 3.09]]}, {"site": "C", "mean": 1.63, "tensor": [[-0.18, 0, 0], [0, -0.18, 0], [0, 0, 5.25]]}, {"site": "N", "mean": -2.14, "tensor": [[-1.12, 0, 0], [0, -1.12, 0], [0, 0, -4.17]]}], "infrared_active_frequencies_cm-1": [209, 278, 626, 2057], "permittivity_that_each_adds": [3.97, 2.61, 0.09, 0.37], "other_optical_frequencies_cm-1": [215, 1296], "highest_polar_longitudinal_frequency_cm-1": 2230}, "structure": {"cell": {"a": 3.325, "c": 14.279}, "sites": [["Mn", "3a", 0, 0, 0], ["C", "3b", 0, 0, 0.5], ["N", "6c", 0, 0, 0.4139]], "relaxed_in": "r²SCAN", "starting_structure": "a measured one from the Crystallography Open Database"}, "ground_state": {"method": "r²SCAN", "program": "dft", "energy_above_hull_meV_per_atom": 6, "magnetic_order": "antiferromagnetic"}, "notes_on_the_results": {"notes": ["Of the 7.05 that the ions add to the mean permittivity, 3.97 comes from the vibration at 209 cm⁻¹ (kinetic energy 42% Mn, 36% N and 22% C) and 2.61 from that at 278 cm⁻¹ (44% N, 42% Mn and 14% C). The polar vibrations' mean frequency, weighted by what each adds and taken over inverse squares, is 237 cm⁻¹.", "The lowest optical vibration's kinetic energy is 42% Mn, 36% N and 22% C, and the highest one's 73% C and 27% N.", "The structure's symmetry forbids piezoelectricity.", "For comparison, the crystal was relaxed again and calculated wholly in PBEsol, with a U of 3.9 eV on Mn. Its volume there is 1.8% larger. That gives a mean electronic permittivity of 4.71 and a static one of 11.8, with the lowest vibration at 211 cm⁻¹. That relaxation, and any run in PBEsol with phonons or Berry phases, count in this record's times, but not in its values.", "The remaining notes are on the crystal's structure and ground state.", "The crystal lies 6 meV per atom above another structure of this formula, one from our own calculations in space group P6_3/mmc.", "Without a U, the gap in r²SCAN of a compound with moments on an open d shell can be several times too narrow."]}, "run_times": {"this_property": ["r²SCAN finite-difference Γ-point phonons with their ground state (8 atoms, 169 k-points, spin-polarised): 68 s on 16 vCPUs (AMD EPYC).", "r²SCAN single point with Berry-phase polarisation (8 atoms, 9×9×9 k-mesh, spin-polarised): 45 s on 4 vCPUs (AMD EPYC).", "r²SCAN single point with Berry-phase polarisation, 4 runs (8 atoms, 9×9×9 k-mesh, spin-polarised): 36 to 75 s each on 16 vCPUs (AMD EPYC), summing to 3.7 min.", "HSE06 single point (8 atoms, 64 k-points, spin-polarised): 11 s on 16 vCPUs (AMD EPYC).", "HSE06 DFPT permittivity and Born charges with their ground state (8 atoms, 64 k-points, 256-point k-mesh for the field's response in a reduced basis, 1,152-point k-mesh for the sum of the electric susceptibility, 4×4×4 k-mesh for the exact exchange in that response, spin-polarised): 44 min on 32 vCPUs (Intel Xeon).", "PBEsol+U single point, 2 runs (8 atoms, spin-polarised): 5 s (98 k-points) and 8 s (432 k-points) on 4 vCPUs (AMD EPYC).", "PBEsol+U relaxation (8 atoms, 98 k-points, spin-polarised, 6 steps): 8 s on 4 vCPUs (AMD EPYC).", "PBEsol+U single point with band energies, 2 runs (8 atoms, 432 k-points, spin-polarised): 8 s (bands at 31 k-points) and 13 s (bands at 89 k-points) on 4 vCPUs (AMD EPYC).", "PBEsol+U DFPT Γ-point phonons, permittivity and Born charges with their ground state (8 atoms, 98 k-points, 128-point k-mesh for the field's response in a reduced basis, 864-point k-mesh for the sum of the electric susceptibility, spin-polarised): 93 s on 16 vCPUs (AMD EPYC).", "Together these used 25 vCPU-hours."]}}